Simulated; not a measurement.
{"fragment": "Al(CH3)3", "formula": "AlC3H9", "covered_by": "CH3*, 12 in the cell, or 8.8 a nm²", "face": "γ-TiAl(110)", "about": "Part of a network of reactions for the thermal atomic layer deposition of TiAl on itself. The slab was cut from the crystal at rev-vdW-DF2's lattice (a = 2.808, c = 4.064 Å), and is 8.4 Å thick, with its lowest 57% of atoms held and Al outermost. Its indices are those of the usual four-atom cell, whose a is √2 times that one. In rev-vdW-DF2 it had the lowest surface energy, by only 1 to 3%, of 8 endings of 5 low-index faces that aren't polar, each in its smallest cell, at chemical potentials midway between those of the film's equilibria with its two neighbouring solids. In rev-vdW-DF2's tests of this slab with Cl, CO and an adatom, a finer k-mesh than the energies' moved an energy of adsorption by up to 0.02 eV (1.3%), a wider cell (where the site was the same) by 0.02 eV (1.4%), and more held layers by 0.09 eV (6.0%), where the percentages are of those energies' mean size. The film is taken to be this form of the crystal, though it may grow in another, or be amorphous. The clean slab has no moment in rev-vdW-DF2, but r²SCAN+rVV10 has a magnetic state that is 5 meV an atom lower, which isn't used.", "method": "Plane-wave PAW DFT in our DFT code. rev-vdW-DF2 made the structures and vibrations, from starts that learned potentials proposed, and r²SCAN+rVV10, optB88-vdW and RPBE are single points on those structures. optB88-vdW is close kin to rev-vdW-DF2, so their agreement shows little. RPBE has no dispersion, so it binds large fragments too weakly, to the slab and to each other. A star marks what is adsorbed. Energies are electronic, with no zero-point energy unless they say so. PET-MAD ran with D3 dispersion. The slab is Al48Ti36, with its lowest 48 atoms held, in a cell of 1.37 nm² by 27.5 Å, with a dipole correction. Its k-mesh is 2×2 shifted for structures and 3×3 for energies, which are extrapolated from a Gaussian smearing of 0.2 eV. Each energy had a search for lower electronic states. rev-vdW-DF2's also tested for a magnet, and the other methods have spin only where it found one. In a bond or a structure the slab's atoms are marked (s) and the layer's (l), and z is from the slab's highest atom under the layer alone. Atoms count as bonded within 1.22 times the sum of their covalent radii plus 0.1 Å, and hollows of different stacking aren't told apart. Wavenumbers are with the slab held still, so by the reduced mass the stretch of a bond to one of its atoms is too low, by up to about half where that atom is much the lighter. The layer is held still too, so the stretch of a heavy atom's bond to one of its light atoms can be several times too low. The layer's copies are spectators, and whatever the equation names is added to them. Every structure has that same count, which stay whole on the slab but are arranged anew, and its energy is taken against the layer alone, as its own search arranged it, which needn't be the lowest way. What is added can squeeze the spectators into the rest of a small cell, which can cost more than on a wide face at this coverage. Only a metal atom that is added, bare or in a complex, may bond to spectators, and not if one of its ligands is their like. Any other bond to one counts as another species, and so as another step. Whether such a layer would form, or last at a process's temperature, isn't tested here.", "the_layer_alone_in_rev-vdW-DF2": {"copies_by_their_bonds": {"C to 1 Al": 10, "C to 1 Al and 2 Ti; H to 1 Ti (×2)": 2}, "it_rebuilds_the_face": "It moves atoms of the slab by up to about 1.5 Å."}, "known_errors": ["Against 9 binding energies of H, O and small molecules on Ru, Rh and Ir, derived from measurements, the mean absolute error was 0.33 eV (29% of the mean size) in rev-vdW-DF2, 0.49 (43%) in r²SCAN+rVV10, 0.33 (29%) in optB88-vdW and 0.29 (25%) in RPBE. In rev-vdW-DF2, all of them were too strong. RPBE's error is mostly that of NH₃ and two alkanes, which it binds too weakly or not at all. In rev-vdW-DF2, 7 differences between them of over 0.2 eV (0.61 on average) were 25% off, and 100% had the right sign. So rev-vdW-DF2 missed our pass mark (0.2 eV and 25%, with differences under 50% off and 85% right in sign). Trends between faces are barely tested. No measured case had a halogen, a precursor or a large ligand, or was on Mo or a compound.", "In all 26 whole reactions that were checked against tabulated enthalpies (of metal halides, carbonyls and RuO₄), all four methods put the way from the gaseous precursor to the film too far uphill, by a mean 1.6 to 1.9 eV a molecule (47% to 57% of the mean size). Their spread doesn't show this error, and how it's shared among the steps is unknown.", "That check is of clean faces. Among spectators only two values were checked, water's binding among O on Ru and CO's barrier to burning among O on Rh (with 0.44 of a layer, against the measured 0.5), and the mean absolute error was 0.18 eV (20% of the mean size) in rev-vdW-DF2, 0.33 (37%) in r²SCAN+rVV10, 0.18 (21%) in optB88-vdW and 0.27 (30%) in RPBE. These are too few for a pass.", "A lower arrangement may exist. A fragment that is no step's reactant has seldom had such a start.", "Of 161 random states and tops on covered faces, a search twice as long from another seed found one lower by over 0.1 eV for 29 (18%), by 1.12 eV at most, and only a higher one for 25. It found one for 1 of the 2 that had none.", "In 14 random cases with no spin in the narrower cells, VASP's r²SCAN+rVV10 gave the saddles' heights over their two ends within 0.008 eV of this program's on average (1.0% of their mean size), and 0.04 eV at worst."], "search": "The learned potential PET-MAD relaxed 112 starts, and then 96 changes to the lowest. The starts brought the free molecule down onto the layer or into a hole in it, or took its poses from the clean face, so a lower form may lie behind a barrier. Some were set aside, as two spectators came within bonding distance (34 starts); it bonded to a spectator (29 starts); it broke up (9 starts); one of the slab's atoms left its site (4 starts); a spectator rose out of contact with the slab (1 start); a spectator broke up (1 start). Another learned potential relaxed the lowest again. DFT relaxed 6 of the proposed structures.", "reaction": "Al(CH3)3(g) → Al(CH3)3*", "its_energy_eV": {"covered": {"rev-vdW-DF2": -0.48, "r²SCAN+rVV10": -0.53, "optB88-vdW": -0.63, "RPBE": 0.16, "range": "0.79 eV, 176% of their mean size (0.15 eV without RPBE)", "signs": "differ, but only by RPBE's"}, "clean": {"rev-vdW-DF2": -0.98, "r²SCAN+rVV10": -1.2, "optB88-vdW": -0.94, "RPBE": -0.14}}, "rise_from_the_clean_face_eV": {"rev-vdW-DF2": 0.5, "r²SCAN+rVV10": 0.67, "optB88-vdW": 0.31, "RPBE": 0.3, "range": "0.37 eV, 83% of their mean size (0.36 eV without RPBE)", "signs": "agree"}, "in_rev-vdW-DF2": {"bonded": "it lies clear of the slab", "bonded_on_the_clean_face": "Al to 4 Al and 1 Ti; C to 1 Al (×2)", "bonds_to_the_slab_Å": "none, and the nearest contact is 4.72 Å", "own_bonds_Å": {"Al1–C2": 1.97, "Al1–C6": 1.97, "Al1–C10": 1.97}, "bader_charge_e": -0.02, "bader_charges_e": {"Al1": 2.25, "C2": -0.71, "C6": -0.71, "C10": -0.72}, "work_function_eV": {"the_layer_alone": 4.75, "with_it": 5.0}, "wavenumbers_cm-1": "24 36 42 66 102 109 116 125 129 166 168 178 506 545 547 561 627 632 684 726 729 1181 1182 1185 1396 1397 1401 1407 1408 1414 2916 2917 2921 2976 2977 2979 3001 3004 3005", "to_the_nearest_spectators_Å": ["H9–H(l) 2.33", "H4–H(l) 2.39", "H12–H(l) 2.44"], "structure_Å": "Al1 0.00 0.00 4.30; C2 -1.29 -1.46 4.60; H3 -1.51 -1.54 5.68; H4 -2.26 -1.30 4.10; H5 -0.91 -2.45 4.29; C6 1.92 -0.31 4.61; H7 2.13 -0.16 5.68; H8 2.57 0.40 4.07; H9 2.27 -1.33 4.37; C10 -0.64 1.86 4.29; H11 -0.74 2.21 5.33; H12 0.07 2.56 3.80; H13 -1.62 2.00 3.82; H(l) 1.68 -2.39 2.38; H(l) -3.02 -1.00 1.85; H(l) -0.42 3.61 1.66"}, "notes": ["Al(CH3)3* is bound differently on the clean face (Al to 4 Al and 1 Ti; C to 1 Al (×2)), so the two faces' values are of unlike states."], "doubts": ["Some of these results are doubtful; see the notes after them."], "notes_on_the_results": {"doubts": ["Al(CH3)3*, with the layer, moves an atom of the slab by about 1.49 Å, so it doesn't simply lie on the face as that was cut.", "In rev-vdW-DF2 2 of 6 starts of Al(CH3)3* didn't stay as they were. The lowest of those moved an atom of the surface by 2.1 Å, 0.00 eV above the given state.", "On PET-MAD 27 of 112 starts of Al(CH3)3* broke up, so it may split where it reaches the slab, as most of those starts put it in a ready hole in the layer. Its state is only the lowest that stayed whole.", "In rev-vdW-DF2 2 of 5 starts of Al(CH3)3* on the clean face didn't stay as they were. The lowest of those became Al(CH3)* + 2 CH3*, 0.21 eV below the given state, which may be short-lived.", "The layer itself may not last. In rev-vdW-DF2 a structure of it in which one of the slab's atoms left its site lay 0.18 eV lower, and was set aside."]}, "run_times": ["a search for a fragment's layers with the learned potential PET-MAD (172 atoms): 9,040 s on 16 vCPUs (AMD EPYC).", "anneals by molecular dynamics, and relaxations with a learned potential, and not DFT (132 atoms): 129 s on one shared H100.", "relaxations with a learned potential, and not DFT, 2 runs (132 to 145 atoms): 2 to 3 s each on one shared H100.", "rev-vdW-DF2 relaxation of a slab in our DFT code, 11 runs (132 to 145 atoms): 109 to 889 s each on 16 vCPUs (AMD EPYC, Intel Xeon).", "rev-vdW-DF2 single point on a slab in our DFT code, with a search for lower electronic states, 7 runs (132 to 145 atoms): 31 to 1,221 s each on 16 vCPUs (AMD EPYC, Intel Xeon).", "a search for a fragment's poses with the learned potential PET-MAD (97 atoms): 925 s on 16 vCPUs (Intel Xeon).", "a search for a fragment's poses among spectators with the learned potential PET-MAD (145 atoms): 2,272 s on 16 vCPUs (AMD EPYC).", "r²SCAN+rVV10 single point on a slab in our DFT code, with a search for lower electronic states, 4 runs (132 to 145 atoms): 213 to 607 s each on 16 vCPUs (AMD EPYC).", "optB88-vdW single point on a slab in our DFT code, with a search for lower electronic states, 4 runs (132 to 145 atoms): 51 to 255 s each on 16 vCPUs (AMD EPYC, Intel Xeon).", "RPBE single point on a slab in our DFT code, with a search for lower electronic states, 4 runs (132 to 145 atoms): 41 to 162 s each on 16 vCPUs (AMD EPYC, Intel Xeon).", "rev-vdW-DF2 force constants of an adsorbate by finite differences in our DFT code, 3 runs (145 atoms): 570 to 650 s each on 16 vCPUs (AMD EPYC, Intel Xeon).", "rev-vdW-DF2 relaxation with a molecule's height held in our DFT code, with the learned potential PET-MAD choosing the steps, 2 runs (145 atoms): 223 to 954 s each on 16 vCPUs (AMD EPYC, Intel Xeon)."]}